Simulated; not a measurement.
{"formula": "Ag2ZnF8", "space_group": "P4/mcc", "property": "spin–orbit splittings at the band edges", "method": {"name": "r²SCAN with spin–orbit coupling", "program": "dft", "known_error": "In our tests on 11 semiconductors with no atom heavier than tellurium, r²SCAN's split-off energies were typically 5% under the measured ones (in Carrier and Wei, arXiv:cond-mat/0403409), while its gaps are usually too narrow, and its spin splittings have had only one test against measurement (Sakano et al., arXiv:1205.3005)."}, "notes": ["The bands, and so the gap, were made self-consistent with spin–orbit coupling, with no atom moved.", "The crystal has an inversion, which with time reversal keeps every level twofold, so no band's spins are split.", "The remaining notes are on the crystal's structure and ground state.", "In our tests on oxides and fluorides of Cu or Ag that is beyond divalent, the gap in r²SCAN was typically 45 to 65% narrower than HSE06's, which may itself be too wide."], "values": {"r²SCAN_gap_without_the_coupling_eV": 1.52, "r²SCAN_gap_with_the_coupling_eV": 1.5, "valence_top_at": "M", "conduction_bottom_at": "M", "valence_spin_splitting_meV": 0, "valence_spin_splitting_coefficient_α_eV_Å": 0, "conduction_spin_splitting_meV": 0, "conduction_spin_splitting_coefficient_α_eV_Å": 0}, "structure": {"cell": {"a": 5.458, "c": 9.87}, "sites": [["Zn", "2a", 0, 0, 0.25], ["Ag", "4e", 0, 0.5, 0], ["F", "16n", 0.1559, 0.2953, 0.1341]], "relaxed_in": "r²SCAN", "starting_structure": "a guess, made by putting other elements into a known structure and scaling its cell"}, "ground_state": {"method": "r²SCAN", "program": "dft", "energy_above_hull_meV_per_atom": 28, "magnetic_order": "none"}, "notes_on_the_results": {"notes": ["Without the coupling, neither edge is a threefold level that lies clear of the other bands, so no split-off energy is given.", "The remaining notes are on the crystal's structure and ground state.", "The crystal lies 28 meV per atom above another structure of this formula, one built by analogy with a form of ZnAu₂F₈, in space group P2_1/c."]}, "run_times": {"this_property": ["r²SCAN+SOC single point with band energies (22 atoms, 36 k-points, with a search for the band edges over many further k-points): 14 s on 16 vCPUs (AMD EPYC)."]}}